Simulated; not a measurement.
{"formula": "La5Fe2", "space_group": "C2/c", "property": "plasma frequency and Fermi velocity", "method": {"name": "r²SCAN", "program": "The DFT code and BoltzTraP2 26.3.1", "known_error": "In our tests on 28 metals, its plasma frequencies missed the measured ones by 13% in the median and were mostly too high, most of all in the magnets Fe and FeSn, at 1.7 and 2.6 times the measured."}, "notes": ["BoltzTraP2 interpolated the bands from 1103 irreducible k-points. The sums over the Fermi surface are at 300 K, without spin–orbit coupling. The plasma frequency is Drude's, unscreened. All electrons are taken to have one mean free path λ, which isn't calculated. Correlations that make electrons heavier are left out.", "These are the figures of the magnetic order that is given, and can change much with that order.", "The remaining notes are on the crystal's structure and ground state.", "r²SCAN puts the magnetic metals Cr, Fe and Co too low in energy beside many of their compounds, so one that has been made can seem unstable, most of all where that element is among its competing phases.", "r²SCAN can give a metal moments that are too large, or that the real one lacks, and can choose the wrong order."], "values": {"plasma_frequency_eV": 1.45, "rms_fermi_velocity_1e5_m_per_s": 1.45, "resistivity_times_mean_free_path_1e-16_ohm_m2": 36.5, "lowest_plasma_frequency_eV": 1.21, "highest_plasma_frequency_eV": 1.66, "resistivity_times_mean_free_path_along_best_axis_1e-16_ohm_m2": 28.3, "resistivity_times_mean_free_path_along_worst_axis_1e-16_ohm_m2": 51.0}, "structure": {"cell": {"a": 16.714, "b": 6.911, "c": 7.195, "beta": 94.39}, "sites": [["La", "4e", 0, 0.0842, 0.25], ["La", "8f", 0.092, 0.3721, 0.8913], ["La", "8f", 0.2171, 0.068, 0.3323], ["Fe", "8f", 0.1082, 0.2275, 0.5736]], "relaxed_in": "r²SCAN", "starting_structure": "a guess, made by putting other elements into another crystal's structure, and relaxing or resizing it with learned potentials"}, "ground_state": {"method": "r²SCAN", "program": "dft", "energy_above_hull_meV_per_atom": 183, "magnetic_order": "antiferromagnetic"}, "notes_on_the_results": {"notes": ["The plasma frequency is 1.66 eV at 16° from [101], 1.43 at 28° from [10−1] and 1.21 along b, with a root mean square of 1.45. On their own k-mesh, these sums have 1.13 states per eV and atom at the Fermi level.", "The resistivity times λ is 28.3 × 10⁻¹⁶ Ω m² at 16° from [101], 36.6 at 27° from [10−1] and 51.0 along b, with a harmonic mean of 36.5."]}, "run_times": {"this_property": ["r²SCAN single point with band energies, 8 runs (14 atoms, 216 k-points, spin-polarised): from 2.2 min (bands at 320 k-points) to 9.0 min (bands at 409 k-points) on 16 vCPUs, summing to 42 min.", "BoltzTraP2, band interpolation and Boltzmann transport, 4 runs (14 atoms, 20 bands): from 4 s (57 irreducible k-points) to 10 s (1,103 irreducible k-points) on 4 vCPUs (AMD EPYC), summing to 23 s.", "Together these used 11 vCPU-hours."]}}